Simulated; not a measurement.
{"formula": "ScFe10Si2", "space_group": "Immm", "property": "Bader charges", "method": {"name": "r²SCAN, with Bader's analysis of the density", "program": "our DFT code", "known_error": "In our tests on over 100 crystals, our DFT code's and VASP's mean charges of an element differed by 0.01 e in the median, and by about 0.3 e at most, in perchlorates, where our DFT code's match a calculation with all the electrons."}, "notes": ["Sites are numbered by element in the order of the structure's list, and are given only where an element's atoms differ by 0.05 e or more.", "A Bader charge is not an oxidation state: in a salt it's usually smaller, and in an alloy it also counts how the atoms share the space.", "Our own script averages the atoms' charges, and gives any maximum of the density on a bond between two like atoms of a non-metal or metalloid to those atoms.", "Electrons between the atoms, as in an electride, count as an atom's unless the density has a maximum there.", "The remaining notes are on the crystal's structure and ground state.", "r²SCAN puts the magnetic metals Cr, Fe and Co too low in energy beside many of their compounds, so one that has been made can seem unstable, most of all where that element is among its competing phases.", "r²SCAN can give a metal moments that are too large, or that the real one lacks, and can choose the wrong order."], "structure": {"cell": {"a": 4.756, "b": 8.227, "c": 8.303}, "sites": [["Sc", "2a", 0, 0, 0], ["Fe", "4g", 0, 0.3523, 0], ["Fe", "4h", 0, 0.2964, 0.5], ["Fe", "4i", 0, 0, 0.3581], ["Fe", "8k", 0.25, 0.25, 0.25], ["Si", "4j", 0.5, 0, 0.2291]], "relaxed_in": "r²SCAN", "starting_structure": "a calculated one from the Materials Project"}, "values": {"mean_charges_e": {"Sc": 1.58, "Fe": -0.06, "Si": -0.52}, "charges_of_unlike_sites_e": {"Fe1": 0.1, "Fe2": -0.08, "Fe3": 0.14, "Fe4": -0.22}, "mean_basin_volumes_Å3": {"Sc": 10.8, "Fe": 12.2, "Si": 14.7}}, "ground_state": {"method": "r²SCAN", "program": "our DFT code", "energy_above_hull_meV_per_atom": 31, "magnetic_order": "ferromagnetic"}, "run_times": {"this_property": ["Our DFT code, r²SCAN single point with Bader charges (13 atoms, 540 k-points, spin-polarised): 55 s on 16 vCPUs (AMD EPYC)."]}}